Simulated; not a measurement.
{"formula": "Li3Ag2Cl6", "space_group": "C2/m", "property": "magnetic ground state among collinear orders", "method": {"name": "r²SCAN", "program": "dft", "known_error": "On oxides and halides that come out as metals without a U in our tests, it told rightly whether a magnet has a net moment or is an antiferromagnet in 25 of 44, and gave moments to 32 of 38 that have no magnetic order. Its competing phases and elements may have used any of our builds. Put on one zero, their energies agreed within 0.13 meV per atom in nine of ten, but about one magnetic run in fifty ended in another state."}, "notes": ["The moments are spins alone, and a site's is that within a sphere whose radius is about 0.4 of its atom's shortest bond.", "A label such as Cl1 counts that element's sites, in the structure's order.", "Without a U, r²SCAN can turn an insulating oxide or halide with moments into a metal.", "r²SCAN can give a metal moments that are too large, or that the real one lacks, and can choose the wrong order."], "caution": "Some of these results are doubtful; see the notes after them.", "structure": {"cell": {"a": 6.454, "b": 11.188, "c": 6.407, "beta": 106.8}, "sites": [["Li", "2a", 0, 0, 0], ["Li", "4g", 0, 0.3367, 0], ["Ag", "4h", 0, 0.1612, 0.5], ["Cl", "4i", 0.2598, 0, 0.7796], ["Cl", "8j", 0.2231, 0.1721, 0.236]], "relaxed_in": "r²SCAN", "starting_structure": "a calculated one from the Alexandria database"}, "values": {"magnetic_order": "ferromagnetic", "kind_of_order_is_decided_in_this_method": true, "net_moment_μB_per_formula_unit": 1.0, "magnetisation_T": 0.053, "site_moments_μB": {"Ag": 0.22, "Cl1": 0.06, "Cl2": 0.09}, "spin_polarisation_at_fermi_level_percent": -99, "whole_band_gap_of_the_insulating_spin_eV": 4.36, "list_of_orders": [{"order": "parallel spins", "energy_meV_per_magnetic_atom": 0}, {"order": "spins opposed in all of the Ag–Ag pairs at 3.61 Å, half at 3.79 Å and all at 6.41 Å", "energy_meV_per_magnetic_atom": 6.4}, {"order": "spins opposed in none of the Ag–Ag pairs at 3.61 Å, half at 3.79 Å and none at 6.41 Å", "energy_meV_per_magnetic_atom": 6.8}, {"order": "spins opposed in all of the Ag–Ag pairs at 3.61 Å, all at 3.79 Å and all at 6.41 Å", "energy_meV_per_magnetic_atom": 8.5}]}, "ground_state": {"method": "r²SCAN", "program": "dft", "energy_above_hull_meV_per_atom": 49}, "notes_on_the_results": {"notes": ["By their coarse meshes of k-points, the list's energies can be several meV off.", "The polarisation is averaged over about 0.1 eV, and is negative since it favours the minority spin.", "This is the lowest state found from 14 collinear starts. The list's distances and energies, per Ag, are from rougher runs with fewer k-points, on the structure relaxed from parallel spins. With the full k-points, and relaxed only where that promised a gain, the best other state lies 6.3 meV per Ag higher. The list leaves out further states, from +9.7 up.", "It is a half-metal, with its gap in the majority spin."]}}